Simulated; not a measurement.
{"formula": "SrY(BO3)2", "space_group": "R-3", "property": "orbital make-up of the electronic states", "method": {"name": "r²SCAN, with Löwdin's projections of the states", "program": "our DFT code", "known_error": "In our tests on 61 crystals, our DFT code and VASP agreed within 0.05 eV on a centre and 1 point on a share nine times in ten, but another choice of orbitals often changes a share by 10 to 60% of itself, and typically moves a centre by 0.1 eV, or by 0.3 for an early metal's d and 0.7 for a metal's p."}, "notes": ["Our DFT code projects the states on free atoms' orbitals, made orthogonal by Löwdin's method, and our own script averages over energy, so counts and shares are approximate.", "A shell's centre is the mean energy of the middle 80% of its filled states, over all its element's atoms, and its marks are the means around their 10% and 90% points. Its count includes its share of the bonds, so a formally empty shell has one too.", "What a shell has below the lowest energy that is counted, as in the 2s bands of N, O and F, is left out, so its count can be short.", "Energies are from the Fermi level, and states are counted down to −12 eV. A shell may have gaps between its marks, so its centre is a mean and needn't be a level. Weight in a distant band can pull a mark far out, and the centre too.", "Densities of states are of both spins, and are converged to about 5%, except beside narrow peaks and in dips. Those at the Fermi level are averaged over about 0.1 eV, so beside a steep edge they take in its tail.", "The rest of the states lies in shells that aren't named, such as most elements' outer s, or in no orbital, as between the atoms. Most metals' empty p shells aren't projected on, so their neighbours' counts and shares take in part of that weight.", "The empty d shell of Sr is projected on for the shares, and not for the counts.", "The d shells of Sr and Y are wide enough to take in part of the neighbours' states, so their weight in the filled states and at the Fermi level can be too high.", "The remaining notes are on the crystal's structure and ground state.", "r²SCAN can give a metal moments that are too large, or that the real one lacks, and can choose the wrong order."], "caution": "The crystal's structure or ground state is in some doubt; see the notes after the results.", "values": {"filled_shells": {"Y 4d": {"electrons_per_atom": 1.1, "centre_eV": -3.12, "lower_mark_eV": -5.5, "upper_mark_eV": -1.1}, "B 2p": {"electrons_per_atom": 1.0, "centre_eV": -4.11, "lower_mark_eV": -4.8, "upper_mark_eV": -3.3}, "O 2p": {"electrons_per_atom": 4.9, "centre_eV": -2.54, "lower_mark_eV": -5.1, "upper_mark_eV": -0.8}}, "states_at_the_fermi_level_per_eV_per_atom": 0.56, "mean_states_per_eV_per_atom_in_ranges_from_the_fermi_level": {"−1.5 to 0 eV": 0.75, "−0.3 to 0 eV": 0.32, "0 to 0.3 eV": 0.34, "0 to 1.5 eV": 0.068}, "shares_at_the_fermi_level_percent": {"O 2p": 95, "Y 4d": 2, "Sr 4d": 1, "the rest": 2}, "states_at_the_fermi_level_per_eV_per_atom_of_its_element": {"Sr 4d": 0.061, "Y 4d": 0.13, "B 2p": 0.008, "O 2p": 0.88}}, "structure": {"cell": {"a": 5.124, "c": 17.568}, "sites": [["Sr", "3a", 0, 0, 0], ["Y", "3b", 0, 0, 0.5], ["B", "6c", 0, 0, 0.244], ["O", "18f", 0.0295, 0.2804, 0.2445]], "relaxed_in": "r²SCAN", "starting_structure": "a calculated one from the Alexandria database"}, "ground_state": {"method": "r²SCAN", "program": "our DFT code", "energy_above_hull_meV_per_atom": 117, "magnetic_order": "ferromagnetic", "kind_of_order_is_decided_in_this_method": false}, "notes_on_the_results": {"notes": ["Within 1.5 eV of the Fermi level the density of states, per eV and atom and averaged over about 0.1 eV, is highest (1.42) at −1.30 eV. It stays above half of that from −2.08 to −0.63 eV, which reaches beyond those 1.5 eV. Within 1.5 eV of the Fermi level it is lowest (0.000) at the upper end of that range.", "The remaining notes are on the crystal's structure and ground state.", "The magnetic order is undecided, since a rougher run with opposed spins, which are slight within the atomic spheres, ended near or below parallel spins and wasn't followed up.", "The crystal's carriers and moments are those of holes in its anions' p bands. A functional without exact exchange spreads such holes too far, and so can a hybrid on the same symmetric structure. A real crystal would probably trap them, on single anions or in bonds between two, and not be a magnetic metal."]}, "run_times": {"this_property": ["Our DFT code, r²SCAN single point with density of states, 2 runs (10 atoms, 8×8×8 k-mesh, 15×15×15 k-mesh for the density of states, spin-polarised): 38 to 43 s each on 16 vCPUs (AMD EPYC).", "Of these, the runs added for the analysis of the shells (methods run: r²SCAN) used 10 vCPU-minutes.", "Of these, the runs added for the analysis of the Fermi level (methods run: r²SCAN) used 11 vCPU-minutes.", "A calculation may also rest on runs that weren't added for it."]}}